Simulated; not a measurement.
{"formula": "Ba2LaSbO6", "space_group": "Fm-3m", "property": "large polarons", "method": {"name": "r²SCAN, by Fröhlich's model and Feynman's solution of it, from the band masses, the Born charges and the vibrations at Γ", "program": "dft", "known_error": "In our tests on six simple semiconductors and halides, the electrons' coupling lay within 20% of the value that follows from measurements in five (listed by Devreese, arXiv:cond-mat/0004497) and was half of it in CuCl (whose measured phonon we took from memory), and holes, edges of d or f bands and compounds of Pb, Bi or Po weren't tested."}, "notes": ["Spin–orbit coupling is left out. Where an edge is made of the levels of Sb, other than s levels, it can change that carrier's mass severalfold, and the other values change with the mass.", "Masses are in electron masses, at the polar phonons' energy from each band edge, and α is the Fröhlich coupling. The model leaves out short-range forces, which can trap a carrier whatever its α.", "The remaining notes are on the crystal's structure and ground state.", "The gap in r²SCAN is typically 20 to 30% too narrow, by our tests."], "caution": "Some of these results are doubtful; see the notes after them.", "values": {"electron_frohlich_coupling": null, "electron_polaron_binding_meV": null, "electron_polaron_mass_m_e": null, "hole_frohlich_coupling": null, "hole_polaron_binding_meV": null, "hole_polaron_mass_m_e": null, "mean_longitudinal_polar_phonon_meV": null}, "structure": {"cell": {"a": 8.667}, "sites": [["Ba", "8c", 0.25, 0.25, 0.25], ["La", "4a", 0, 0, 0], ["Sb", "4b", 0.5, 0.5, 0.5], ["O", "24e", 0.2705, 0, 0]], "relaxed_in": "r²SCAN", "starting_structure": "a calculated one from the Open Quantum Materials Database"}, "ground_state": {"method": "r²SCAN", "program": "dft", "energy_above_hull_meV_per_atom": 9, "magnetic_order": "none"}, "notes_on_the_results": {"notes": ["A vibration at Γ is imaginary, at 110i cm⁻¹, so the crystal would distort. That vibration's kinetic energy is 100% O.", "ε∞ is 4.00. What follows is for the undistorted crystal, and leaves out any vibration that stays imaginary with the long wave's own field. By the others, 1/ε∞ − 1/ε₀, as a mean over directions, is 0.223. The longitudinal polar modes that screen most lie between 15 and 88 meV. One mean stands for them only roughly. Of all this, only ε∞ counts as a value.", "Electrons, at Γ: the conductivity mass is 0.57, and α uses ⟨√m⟩² = 0.56, over 3 bands. Summed over the polar modes, α is 2.96, and with a mean phonon of 48 meV the length √(ħ/2mω) is 11.9 Å. The polaron is bound by 147 meV, and its mass is 1.0. The bands' mixing, which is left out, would make the polaron heavier. None of these numbers for the electrons counts as a value, since the crystal would distort.", "Holes, at Γ: the conductivity mass is 2.1, and α uses ⟨√m⟩² = 2.4, over 3 bands. Summed over the polar modes, α is 6.08, and with a mean phonon of 48 meV the length √(ħ/2mω) is 5.8 Å. The polaron is bound by 325 meV, and its mass is 25. With the band's anisotropy, the coupling is taken to add to the polaron's mass as α = 6.75 would in a round band. The bands' mixing, which is left out, would make the polaron heavier. By direction and band, the masses run from about 1.2 to 17 or more, so one mass stands for them only roughly. The polaron's binding and mass are unsure, since so strongly coupled a carrier may well trap itself and hop, which a large polaron's model doesn't describe. None of these numbers for the holes counts as a value, since the crystal would distort.", "The remaining notes are on the crystal's structure and ground state.", "The crystal lies 9 meV per atom above another structure of this formula, one from the Materials Project in space group R-3."]}, "run_times": {"this_property": ["r²SCAN DFPT Γ-point phonons, permittivity and Born charges with their ground state (10 atoms, 4×4×4 k-mesh, further k-points of its own for the field's response): 44 s on 4 vCPUs (Intel Xeon).", "r²SCAN single point with band energies (10 atoms, 4×4×4 k-mesh, bands at 49 k-points): 8 s on 4 vCPUs (Intel Xeon).", "Together these used 3.5 vCPU-minutes."]}}